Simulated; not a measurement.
{"formula": "Sr2Au4ZnAl3", "space_group": "P-4m2", "property": "Mössbauer parameters", "of": {"nucleus": "197Au"}, "method": {"name": "r²SCAN", "program": "dft", "known_error": "Those of linear gold(I) were 11 to 38% too small, and those of square-planar gold(III) up to 1.9 mm/s off, most of all where the measured one is near zero."}, "notes": ["Spin–orbit coupling is left out, which can move the gradients at and beside Au. In our tests it moved some heavy elements' by next to nothing, and Bi's in Bi₂Se₃ by over half.", "The line was fitted to shifts from −1.47 to +2.45 mm/s, so one outside that range may be further off."], "caution": "Some of these results are doubtful; see the notes after them.", "structure": {"cell": {"a": 4.542, "c": 10.319}, "sites": [["Sr", "2g", 0, 0.5, 0.251], ["Au", "1a", 0, 0, 0], ["Au", "1b", 0.5, 0.5, 0], ["Au", "2g", 0, 0.5, 0.6288], ["Zn", "1c", 0.5, 0.5, 0.5], ["Al", "1d", 0, 0, 0.5], ["Al", "2g", 0, 0.5, 0.8767]], "relaxed_in": "r²SCAN", "starting_structure": "a calculated one from the Alexandria database"}, "values": {"sites": {"Au1": {"isomer_shift_mm_per_s": null, "quadrupole_splitting_mm_per_s": 0.68, "Vzz_1e21_V_per_m2": 6.45, "asymmetry": 0, "Vzz_axis": "along c"}, "Au2": {"isomer_shift_mm_per_s": null, "quadrupole_splitting_mm_per_s": 0.44, "Vzz_1e21_V_per_m2": 4.16, "asymmetry": 0, "Vzz_axis": "along c"}, "Au3": {"isomer_shift_mm_per_s": null, "quadrupole_splitting_mm_per_s": 1.29, "Vzz_1e21_V_per_m2": 11.3, "asymmetry": 0.69, "Vzz_axis": "at right angles to c"}}}, "ground_state": {"method": "r²SCAN", "program": "dft", "energy_above_hull_meV_per_atom": 12, "magnetic_order": "none"}, "notes_on_the_results": {"notes": ["The parameters are for atoms at rest. Velocities are for the γ ray of 77.3 keV. The splitting has the sign of eQVzz, for the ground level's tabulated quadrupole moment Q of +547 mb (Stone, IAEA, INDC(NDS)-0833, 2021). A site's number counts its element's sites in the structure's order.", "At Au1 the isomer shift comes out as +4.71 mm/s.", "At Au2 the isomer shift comes out as +4.66 mm/s.", "At Au2, a coarser mesh of k-points changes the quadrupole splitting by 0.04 mm/s.", "At Au3 the isomer shift comes out as +5.50 mm/s.", "By Löwdin's projections in the DFT code, Au1's d orbitals hold 9.61 electrons, and dxy + dx²−y² − (dxz + dyz)/2 − dz² is −0.01, with z along the axis of Vzz; Au2's d orbitals hold 9.61 electrons, and dxy + dx²−y² − (dxz + dyz)/2 − dz² is 0.00, with z along the axis of Vzz; Au3's d orbitals hold 9.63 electrons, and dxy + dx²−y² − (dxz + dyz)/2 − dz² is −0.04, with z along the axis of Vzz. These counts move charge from anions to cations, so they compare only between sites with like neighbours, and to about 0.03 electron. A positive imbalance makes Vzz more positive, but uneven p orbitals, which aren't counted, often outweigh it.", "The isomer shift is against a source in Pt, from the density at the nucleus by a straight line that is fitted to the measured shifts of 12 sites. It misses those by nearly a fifth of their range, so the shift isn't given as a value."]}, "run_times": {"this_property": ["r²SCAN single point with electric field gradients (10 atoms, 1,960 k-points): 3.0 min on 4 vCPUs (Intel Xeon).", "r²SCAN single point with electric field gradients on a coarser k-mesh as a check (10 atoms, 968 k-points): 83 s on 4 vCPUs (Intel Xeon).", "r²SCAN single point (10 atoms, 432 k-points): 34 s on 4 vCPUs (AMD EPYC).", "Together these used 20 vCPU-minutes."]}}